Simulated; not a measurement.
{"step": "NH2CH2CH2NH* → NH2CH2CH2N* + H*", "face": "NiAl(110)", "about": "Part of a network of reactions for the thermal atomic layer deposition of NiAl on itself. The slab was cut from the crystal at rev-vdW-DF2's lattice (a = 2.881 Å), and is 6.2 Å thick, with its lowest 50% of atoms held and Al and Ni outermost. In rev-vdW-DF2 it had the lowest surface energy of 8 endings of 5 low-index faces that aren't polar, each in its smallest cell, at chemical potentials midway between those of the film's equilibria with its two neighbouring solids. In rev-vdW-DF2's tests of this slab with Cl, CO and an adatom, a finer k-mesh than the energies' moved an energy of adsorption by up to 0.02 eV (1.2%), a wider cell (where the site was the same) by 0.01 eV (1.1%), and more held layers by 0.04 eV (2.9%), where the percentages are of those energies' mean size.", "method": "Plane-wave PAW DFT in our DFT code. rev-vdW-DF2 made the structures and vibrations, from starts that learned potentials proposed, and r²SCAN+rVV10, optB88-vdW and RPBE are single points on those structures. optB88-vdW is close kin to rev-vdW-DF2, so their agreement shows little, and RPBE has no dispersion, so it binds large fragments too weakly. A star marks what is adsorbed. Each fragment is alone in its cell on a clean face, where a film that grows is crowded and rough. Energies are electronic, with no zero-point energy unless they say so. The slab is Al32Ni32, with its lowest 32 atoms held, in a cell of 0.94 nm² by 22.5 Å, with a dipole correction. Its k-mesh is 2×2 shifted for structures and 3×3 for energies, which are extrapolated from a Gaussian smearing of 0.2 eV. Each energy had a search for lower electronic states. rev-vdW-DF2's also tested for a magnet, and the other methods have spin only where it found one. Wavenumbers are with the slab held still, so by the reduced mass the stretch of a bond to one of its atoms is too low, by up to about half where that atom is much the lighter. Reactants and products are each at their lowest found, and apart, from runs that aren't among those timed here. Atoms count as bonded within 1.22 times the sum of their covalent radii plus 0.1 Å, and hollows of different stacking aren't told apart.", "search": "The learned potential PET-MAD began 18 scans and 40 guesses with the bonds half made, and refined the lowest, which it also tried at 24 other places. Another learned potential climbed from 32 copies of the lowest tops. DFT tried 4 of the lowest paths, and a lower one may exist. Moves between sites and conformers are taken to be faster than the step. One calculator jumped between all these structures, which is the likely cause of any warning on its trajectory's energy.", "known_errors": ["Against 15 barriers of small molecules on Ru, Rh, Ir and NiAl, derived from measurements (three are those of functionals that match molecular beams, one of them RPBE), the mean absolute error was 0.41 eV (46% of the mean size) in rev-vdW-DF2, 0.50 (55%) in r²SCAN+rVV10, 0.35 (39%) in optB88-vdW and 0.16 (18%) in RPBE. On average rev-vdW-DF2 put the 7 from the gas 0.56 eV (77%) too low, the 5 splittings on the surface 0.29 eV (31%) too low and the 3 recombinations 0.28 eV (22%) too high. In rev-vdW-DF2, 29 differences between them of over 0.2 eV (0.87 on average) were 58% off, and 86% had the right sign. So rev-vdW-DF2 missed our pass mark (0.2 eV and 25%, with differences under 50% off and 85% right in sign). RPBE met it. Trends between faces are barely tested. No measured case had a halogen, a precursor or a large ligand, or was on Mo or a silicide.", "A random 162 steps were searched again on PET-MAD alone, about three times as hard and from another seed. In rev-vdW-DF2 its top was over 0.1 eV lower (about 14% of a typical barrier) in 24, and that much higher in 11. Only 10 of the lower ones were converged saddles that lead to the products, and those were at most 0.5 eV lower.", "As a test of the program alone, VASP made r²SCAN+rVV10 single points on the same structures for 1099 steps of smaller fragments without spin. Its barriers differed from our DFT code's by a mean 0.004 eV (0.6% of their mean size), and by at most 0.03."], "outcome": "The top is a saddle that was converged on DFT's forces, with a negative curvature along its mode. DFT relaxations from its two sides gave the structures before and after it. Those could stop at 0.05 eV/Å, so either may be a shelf and no true minimum.", "top_above_the_reactants_eV": {"rev-vdW-DF2": 0.97, "r²SCAN+rVV10": 1.04, "optB88-vdW": 1.0, "RPBE": 1.06, "range": "0.09 eV, 9% of their mean size (0.07 eV without RPBE)"}, "reaction_energy_eV": {"rev-vdW-DF2": -0.23, "r²SCAN+rVV10": -0.33, "optB88-vdW": -0.19, "RPBE": -0.07, "range": "0.26 eV, 127% of their mean size (0.14 eV without RPBE)", "signs": "agree"}, "rates": {"about": "By transition-state theory, at kT/h over the highest in free energy of the top and the two sides, with no tunnelling, diffusion or count of equivalent paths. Where two fragments meet, a constant is per site, and is to be multiplied by both coverages. The adsorbate's atoms vibrate harmonically on a rigid slab, with imaginary modes and those under 50 cm⁻¹ raised to that, which understates the entropy of what is loosely bound.", "°C": [200, 300, 400], "forward": {"rev-vdW-DF2_zero_point_change_to_the_top_eV": -0.19, "rev-vdW-DF2_prefactor_over_the_top_at_300_°C_per_s": "1.2e+13", "log10_rate_constant_per_s": {"rev-vdW-DF2": [4.7, 6.2, 7.3], "r²SCAN+rVV10": [4.0, 5.7, 6.8], "optB88-vdW": [4.4, 6.0, 7.1], "RPBE": [3.8, 5.5, 6.7], "range": [0.9, 0.7, 0.6], "range_without_RPBE": [0.7, 0.5, 0.5]}}, "backward": {"rev-vdW-DF2_zero_point_change_to_the_top_eV": -0.04, "rev-vdW-DF2_prefactor_over_the_top_at_300_°C_per_s": "1.7e+13", "log10_rate_constant_per_s": {"rev-vdW-DF2": [0.7, 2.9, 4.5], "r²SCAN+rVV10": [-1.0, 1.5, 3.3], "optB88-vdW": [0.8, 3.1, 4.6], "RPBE": [1.5, 3.6, 5.1], "range": [2.5, 2.1, 1.8], "range_without_RPBE": [1.8, 1.6, 1.3]}}}, "in_rev-vdW-DF2": {"apart": {"NH2CH2CH2NH*": "N to 1 Al and 1 Ni; N to 1 Al", "H*": "H to 1 Al and 2 Ni", "NH2CH2CH2N*": "N to 2 Al and 2 Ni; N to 1 Al"}, "along_the_path": {"before": {"eV_against_the_top_on_the_structures_mesh": -0.92, "parting_N1–H2_Å": 1.03, "bonded": "N to 1 Al and 1 Ni; N to 1 Al"}, "top": {"eV_against_the_top_on_the_structures_mesh": 0.0, "parting_N1–H2_Å": 1.4, "bonded": "N to 2 Al and 1 Ni; H to 1 Ni; N to 1 Al"}, "after": {"eV_against_the_top_on_the_structures_mesh": -1.04, "parting_N1–H2_Å": 2.58, "bonded": "N to 2 Al and 1 Ni; H to 1 Al and 2 Ni; N to 1 Al"}}, "at_the_top": {"bonds_to_the_slab_Å": {"N1–Al(s)": [1.89, 2.1], "N1–Ni(s)": [2.05], "H2–Ni(s)": [1.64], "N9–Al(s)": [2.12]}, "own_bonds_Å": {"N1–C3": 1.46, "C3–C6": 1.52, "C6–N9": 1.48}, "bader_charge_e": -1.19, "bader_charges_e": {"N1": -1.52, "C3": 0.35, "C6": 0.3, "N9": -1.16}, "work_function_eV": {"clean": 4.89, "with_it": 3.52}, "d_band_centre_of_the_bonded_atoms_when_clean_eV": -1.53, "largest_move_of_a_slab_atom_Å": 0.34, "wavenumbers_cm-1": "1197i 77 108 131 244 260 328 361 433 575 621 642 847 890 960 1014 1032 1072 1138 1239 1265 1316 1354 1362 1425 1435 1559 2894 2931 2947 2992 3303 3380", "structure_Å": "N1 0.00 0.00 1.23; H2 0.43 -1.28 0.86; C3 0.08 0.01 2.69; H4 0.36 -0.98 3.09; H5 -0.92 0.26 3.10; C6 1.09 1.06 3.13; H7 1.07 1.23 4.22; H8 2.11 0.75 2.83; N9 0.78 2.30 2.37; H10 1.54 2.99 2.44; H11 -0.08 2.75 2.71; Al(s) 0.46 1.84 0.33; Al(s) -1.38 -0.36 -0.01; Ni(s) 1.46 -0.49 -0.12"}}, "run_times": ["a search for a fragment's poses with the learned potential PET-MAD (75 atoms): 333 s on 16 vCPUs (AMD EPYC).", "a search for a step's saddles with the learned potential PET-MAD (75 atoms): 463 s on 16 vCPUs (AMD EPYC).", "rev-vdW-DF2 search for a saddle and its ends in our DFT code, with the learned potential PET-MAD choosing the steps, 2 runs (75 atoms): 238 to 544 s each on 16 vCPUs (AMD EPYC).", "rev-vdW-DF2 relaxation of a slab in our DFT code (64 atoms): 23 s on 16 vCPUs (AMD EPYC).", "rev-vdW-DF2 single point on a slab in our DFT code, with a search for lower electronic states, 3 runs (64 to 75 atoms): 11 to 148 s each on 16 vCPUs (AMD EPYC).", "r²SCAN+rVV10 single point on a slab in our DFT code, with a search for lower electronic states, 2 runs (64 to 75 atoms): 71 to 157 s each on 16 vCPUs (AMD EPYC, Intel Xeon).", "optB88-vdW single point on a slab in our DFT code, with a search for lower electronic states, 2 runs (64 to 75 atoms): 18 to 69 s each on 16 vCPUs (AMD EPYC, Intel Xeon).", "RPBE single point on a slab in our DFT code, with a search for lower electronic states, 2 runs (64 to 75 atoms): 17 to 25 s each on 16 vCPUs (AMD EPYC).", "searches for saddles and their ends with a learned potential, and not DFT (75 atoms): 15 s on one shared H100.", "rev-vdW-DF2 force constants of an adsorbate by finite differences in our DFT code, 2 runs (75 atoms): 311 to 336 s each on 16 vCPUs (AMD EPYC)."]}